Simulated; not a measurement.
{"film": "Mo3Si", "face": "Mo₃Si(110)", "precursor": "Mo((CH3)3CN)2(N(CH3)2)2", "co_reactants": ["SiHCl3", "H2"], "about": "A calculated cycle of thermal atomic layer deposition (ALD), in growth on one face of the film itself, so it says nothing of nucleation on another material. Its values are calculated, and use a measurement only where they say so. The precursor and the process may never have been tried, and volatility wasn't calculated. * marks an adsorbed species, (g) a gas and (s) a solid. Formulas show which atoms are joined, and no multiple bonds.", "caveat": "In rev-vdW-DF2's tests of this slab with Cl, CO and an adatom, a finer k-mesh than the energies' moved an energy of adsorption by up to 0.008 eV (0.5%), a wider cell (where the site was the same) by 0.005 eV (0.3%), and more held layers by 0.05 eV (3.1%), where the percentages are of those energies' mean size.", "series": ["Thermal ALD on Mo₃Si(110) with SiHCl3 and then H2, in which the metal's precursor changes", "Thermal ALD on Mo₃Si(110) from Mo((CH3)3CN)2(N(CH3)2)2, in which the co-reactant changes", "Thermal ALD from Mo((CH3)3CN)2(N(CH3)2)2 and SiHCl3 and then H2, in which the film or its face changes"], "conditions": "Mo((CH3)3CN)2(N(CH3)2)2 at 10 Pa for 2 s, then SiHCl3 at 100 Pa for 10 s, then H2 at 100 Pa for 10 s, each followed by 5 s in vacuum.", "method": {"slab": "The slab was cut from the crystal at rev-vdW-DF2's lattice (a = 4.891 Å), and is 6.7 Å thick, with its lowest 44% of atoms held and Si outermost. In rev-vdW-DF2 it had the lowest surface energy of 15 endings of 5 low-index faces that aren't polar, each in its smallest cell, at chemical potentials midway between those of the film's equilibria with its two neighbouring solids.", "dft": "Plane-wave PAW DFT in our DFT code. Each adsorbed fragment and each step was calculated alone on a slab about 11 to 14 Å wide. Learned potentials proposed poses and paths, and rev-vdW-DF2 gave the structures and the adsorbates' harmonic vibrations. r²SCAN+rVV10, optB88-vdW and RPBE are single points on those. optB88-vdW is close kin to rev-vdW-DF2, so their agreement shows little. RPBE has no dispersion, and can leave a molecule unbound on those structures, which acts as a false barrier to its landing, so its kinetics means little for bulky precursors.", "network": "The steps were listed by rule: the loss of each ligand, the scissions of small fragments, chosen transfers of H and of ligands, and the ways to volatile products. A step outside that list may be faster. A metal complex or silane that any of our cycles doses is taken only in the pose in which it lands, even where a step makes it on the face. Some have a form that is lower by 0.2 to about 2 eV, so such a step can be far too slow. A larger ligand breaks down only by the one or two routes that a rough search with the learned potential PET-MAD found easiest, and takes H in one order. That choice matters: for one Ru precursor, adding other cycles' carbon fragments cut the growth 7 to 600 times, and the precursor's own deposition thousands of times.", "rates": "Harmonic transition-state theory, on the adsorbates' own modes less a saddle's lowest, with those under 50 cm⁻¹ raised to that, and ideal gases with their full entropy. There's no tunnelling, and equivalent paths count once. Diffusion and a molecule's landing in its adsorbed state are assumed to have no barrier. An atom joins or leaves a solid, with no barrier, as a bare adatom. On a flat face a lone one usually lies well above the solid, so the last ligand may leave more easily at a real step or island. A metal atom can also do so with one of the face's O, as at a kink, and in a further run with one halogen. Either can give etching, which may or may not be real. Where DFT's layers of a compound film's own elements, or of Al or Zn, gather into islands, atoms also pass straight between those and the solids, which can speed etching as well as growth, though a step's values are a lone adatom's. Other atoms first have to leave theirs.", "simulation": "Our own mean-field rate equations, with 15 sites a nm² and nothing fitted to measurements, ran from the clean face for up to 100 cycles. Residues can go on building up for thousands, so even a growth that isn't marked as still changing may later fall, or stop. By-products never return, one with a metal, Si or B but no C or H leaves no faster than its vapour pressure in that functional allows (where it isn't also a reactant, and the calculated solids and 100 Pa of O2 can make it up; RPBE's is often many powers of ten above the others', and can give false etching), and the face keeps its structure. In a cycle, residues stay on top and block the face, and a solid that their chemical potentials favour is only noted. The precursor was also run by itself, on the steps that all its cycles on this face share, and once more with its metal's carbides, nitrides, oxides and phosphides free to grow and one atomic layer of the film within reach. Any carbon of its own can also become graphite, with no barrier, in a third such run, and in no other. In those three its own O, and its N except on a nitride, are crowded as its other fragments are. No other solid has a surface of its own, so the model can miss the growth of an oxide that ends a real window. The cycles ended sooner only where they repeated exactly, or were very slow to integrate. Any others are marked as still changing if their deposit varied by over 5% plus 0.005 atoms a nm² in the last 30, unless they swing. A swing's mean can depend on the time steps. The metal and each calculated compound of the film's two elements can grow, with no barrier to nucleation or to mixing, though a bare metal atom reaches a compound only through its pure solid, and one atomic layer of the earlier film can react in each cycle, or in the whole of a reactant's run by itself. Many windows rest on that depth. Si or B that nothing takes up stays adsorbed, so its dose limits itself by assumption. Bare foreign adatoms that are under 1e-20 a site name no solid, unless the face also holds islands of them, or bare carbon chains.", "crowding": "A fragment's binding weakens as in DFT's layers of it, or of one with the same two or more atoms other than H, and steeply beyond the densest, which a small cell can make too sharp for a large ligand. Any other, and NH3, is raised by the layer's spreading pressure times its van der Waals footprint, and if it's volatile by at most its binding. Any attraction in DFT's layers is left out, unless single atoms gather into islands. A gas with a calculated vapour pressure counts as volatile above 1e-4 Pa, a sharp switch that can itself start or stop the growth. Only this cycle's own layers lend their curves, so another cycle on this face may crowd the same fragment differently. A molecule that may lie on top of the layer takes almost no room, so one that evaporates slowly can pile up past a layer. A metal complex's saddle is raised as its reactants are, and any other by the mean of its two sides. There are no hydrogen bonds between unlike species, so NH3 and H2O are hindered too much. In 5678 of our rev-vdW-DF2 calculations of a fragment or a saddle in a layer of another, made after this rule was chosen, the mean rise was 0.52 eV, and 0.80 eV by this rule, whose mean error was 0.50 eV (77% of the rises' mean size). 40% of those layers were of O, CO, Cl or F, and 75% on pure metals. A full layer can jam, since a step's products need their whole size in it, which can give a false lack of growth. Growth can be very sensitive to those sizes: making one residue 7% smaller cut one cycle's a hundredfold, and giving fragments that differ only in H their own sizes, in place of one, moved some onsets by over 200 K, in several functionals alike. The model also assumes that H crowds only H, that bare metal atoms crowd only each other, that a co-reactant's own O, N, halogen, Si, B, Al or Zn species crowd only each other (but for O beside a halide or oxide precursor), and that all the rest crowd each other. In DFT's layers those groups do crowd each other. The assumption stands in for a real layer's defects and for reactions on top of it, so the groups' amounts can add up to more than a real face holds. One further run has a single group. Where a layer was calculated in two cells, and its lone fragment binds more strongly in the wider one than in the narrower, that gain is left out, as is any smaller repulsion."}, "checks_against_measurements": ["This model missed our pass mark against published processes (70% of each outcome right, and temperatures within 50 K, better than guessing their median and 75% in order). So did an earlier version, whose cases guided its changes. It ran at its own doses, on flat faces, and is fitted to no case, but wasn't built blind to any. Growth counted, self-limited or not, at any temperature that the paper tried, unless one foreign solid stayed favoured. The figures are rev-vdW-DF2's. Its new cases are too few for a pass. Of 6 processes that grew the metal, it grew it in 3, but all of those are just old cases with one more dose. In 6 that grew an oxide or a nitride, it grew no metal, but nothing else either. For 7 precursors, its temperatures of decomposition were a mean 219 K from the published ones (42% of the absolute temperature; +162 K with its sign), or 120 K (23%; +40 K) if their carbon can become graphite, against 85 K for guessing their median. Many of the published ones are only upper bounds, and one is disputed. On the old cases, which are no test of the changes, it grew the metal in 19 of the 24 that did (RPBE in 4, and rev-vdW-DF2 in 2 if every adsorbate crowds every other), and wrongly in 3 of the 11 that didn't. It was off by 78 K (16%; +58 K) in 18 lowest reported temperatures of growth, against 47 K for guessing, and by 267 K (50%; +255 K) in 8 of decomposition, or 126 K (24%; +37 K) with graphite, against 86 K. Temperatures outside 50 to 650 °C count as those ends, and without graphite 9 of the 15 precursors didn't decompose below 650 °C. Most of the processes that grew the metal burn the ligands of Ru, Rh or Ir, and none confirms the model's growth from a chloride, or of a silicide or an aluminide.", "Against the tabulated enthalpies of 26 whole reactions of 12 precursors (halides, carbonyls and RuO₄), for each molecule of precursor, the mean absolute error was 1.57 eV (47% of the mean size) in rev-vdW-DF2, 1.59 (47%) in r²SCAN+rVV10, 1.94 (57%) in optB88-vdW and 1.76 (52%) in RPBE. Every one was too far uphill in every method, so the methods' spread doesn't show this error. VASP repeated three of them in all but RPBE, and was a further 0.05 to 0.36 eV uphill (2% to 13% of the error). In rev-vdW-DF2, 93 differences between them of over 0.3 eV (5.1 on average) were 15% off, and 95% had the right sign. So rev-vdW-DF2 missed our pass mark (0.5 eV and 15%). For 3 that burn two precursors' ligands, the mean absolute error was 5.53 eV (8.9% of the mean size) in rev-vdW-DF2, 4.46 (7.1%) in r²SCAN+rVV10, 5.67 (9.1%) in optB88-vdW and 4.88 (7.8%) in RPBE. So rev-vdW-DF2 missed our pass mark (the same).", "Against 15 barriers of small molecules on Ru, Rh, Ir and NiAl, derived from measurements (three are those of functionals that match molecular beams, one of them RPBE), the mean absolute error was 0.41 eV (46% of the mean size) in rev-vdW-DF2, 0.50 (55%) in r²SCAN+rVV10, 0.35 (39%) in optB88-vdW and 0.16 (18%) in RPBE. On average rev-vdW-DF2 put the 7 from the gas 0.56 eV (77%) too low, the 5 splittings on the surface 0.29 eV (31%) too low and the 3 recombinations 0.28 eV (22%) too high. In rev-vdW-DF2, 29 differences between them of over 0.2 eV (0.87 on average) were 58% off, and 86% had the right sign. So rev-vdW-DF2 missed our pass mark (0.2 eV and 25%, with differences under 50% off and 85% right in sign). RPBE met it. Trends between faces are barely tested. No measured case had a halogen, a precursor or a large ligand, or was on Mo or a silicide.", "Against 9 binding energies of H, O and small molecules on Ru, Rh and Ir, derived from measurements, the mean absolute error was 0.33 eV (29% of the mean size) in rev-vdW-DF2, 0.49 (43%) in r²SCAN+rVV10, 0.33 (29%) in optB88-vdW and 0.29 (25%) in RPBE. In rev-vdW-DF2, all of them were too strong. RPBE's error is mostly that of NH₃ and two alkanes, which it binds too weakly or not at all. In rev-vdW-DF2, 7 differences between them of over 0.2 eV (0.61 on average) were 25% off, and 100% had the right sign. So rev-vdW-DF2 missed our pass mark (0.2 eV and 25%, with differences under 50% off and 85% right in sign). Trends between faces are barely tested. No measured case had a halogen, a precursor or a large ligand, or was on Mo or a compound."], "this_network": {"fragments": 102, "steps": {"with a saddle": 152, "with no saddle on their lowest proposed path": 1, "with an estimated top": 1, "dropped, since a fragment of theirs falls apart by itself": 1}, "layers": 19}, "how_steps_are_given": "Each functional's list is the reaction energy and the barrier (electronic, in eV), and log10 of the rate constant per second at 200, 300 and 400 °C. All are for the bare face, and count from reactants that lie apart, so crowding changes them. A rate is the constant times each reactant's coverage, and a landing's is for one site at its dose's pressure. The bonds and the prefactor are rev-vdW-DF2's, and the prefactor goes with the electronic barrier at 300 °C. The lists of fastest steps rank only scissions, chosen transfers and desorption, and not additions or most other reverse steps, which may be faster.", "cycle": {"simulation": "rev-vdW-DF2's at 275 °C", "outcome": "self-limited growth, off the film's composition, with solid Si3N4 favoured; the precursor by itself deposits more if its residues can form MoN", "its last cycle's balance for each Mo atom, to two figures, without traces but with side reactions, which an endless supply of gas can make huge": "Mo((CH3)3CN)2(N(CH3)2)2(g) + 42 SiHCl3(g) → 0.98 MoSi2(s) + 21 SiCl4(g) + 2 CH3C(CH2)CH3(g) + 1.1 CH3NCH2(g) + 19 SiCl2(g) + 1.7 HCN(g) + 23 H2(g) + 0.58 N2(g) + 3.7 HCl(g)", "route": "One closed route along that cycle's net flows, for one unit of MoSi2. Others run beside it, so its net reaction needn't be the balance. On balance this route takes up no H2.", "net": {"reaction": "Mo((CH3)3CN)2(N(CH3)2)2(g) + 8 SiHCl3(g) → MoSi2(s) + 6 SiCl4(g) + 2 CH3C(CH2)CH3(g) + 2 CH3NCH2(g) + 6 H2(g) + N2(g)", "electronic energy, and free energy at 200, 300 and 400 °C with each gas at 1 bar, in eV": {"rev-vdW-DF2": [2.57, -2.95, -3.91, -4.88], "r²SCAN+rVV10": [2.89, -2.63, -3.59, -4.56], "optB88-vdW": [3.1, -2.42, -3.37, -4.34], "RPBE": [1.84, -3.68, -4.64, -5.6]}, "agreement": "The functionals agree on the sign at 300 °C, where they differ by up to 1.27 eV, or 33% of its mean size.", "by_other_methods": {"about": "Enthalpy at 298 K, partly from measurement. The gases and the solid's free atoms are in each method, in Gaussians, with rev-vdW-DF2's vibrations. The atoms condense by their elements' measured enthalpies of sublimation (CRC Handbook, 2000), and a compound forms from its elements in rev-vdW-DF2. It has no spin–orbit coupling, whose lowering of a heavy atom would put deposition further downhill. No rate or simulation uses it. Against the tabulated enthalpies of 12 reductions of gaseous halides and oxides by H₂, the mean absolute error was 0.46 eV (20% of the mean size) in ωB97M-V, 0.55 (23%) in ωB97M(2) and 0.35 (15%) in CCSD(T). So ωB97M-V missed our pass mark (0.5 eV and 15%). On the 26 reactions by which the slabs' methods were checked, the mean absolute error was 0.72 eV (21% of the mean size) in ωB97M-V, 0.85 (25%) in ωB97M(2) and 0.32 (9.4%) in CCSD(T). On the 3 that burn ligands, the mean absolute error was 1.68 eV (2.7% of the mean size) in ωB97M-V, 1.68 (2.7%) in ωB97M(2) and 0.32 (2.1%) in CCSD(T) (on the 1 that gave a value). No scored case had Rh or Ir.", "enthalpy_at_25_°C_eV": {"ωB97M-V": 0.24, "ωB97M(2)": 1.1}}}, "doses": [{"dose": "Mo((CH3)3CN)2(N(CH3)2)2", "sum": "3/7 MoSi2(s) + Mo((CH3)3CN)2(N(CH3)2)2(g) → 2/7 Mo5Si3(s) + 2 CH3C(CH2)CH3(g) + 2 CH3NCH2(g) + 2 H2(g) + N2(g)", "steps": [{"step": "Mo((CH3)3CN)2(N(CH3)2)2(g) → Mo((CH3)3CN)2(N(CH3)2)2*", "rev-vdW-DF2": [-3.22, 0.0, 3.7, 3.6, 3.6], "r²SCAN+rVV10": [-3.54, 0.0, 3.7, 3.6, 3.6], "optB88-vdW": [-3.31, 0.0, 3.7, 3.6, 3.6], "RPBE": [0.46, 0.46, -12.9, -11.8, -11.1]}, {"step": "Mo((CH3)3CN)2(N(CH3)2)2* → Mo((CH3)3CN)2(N(CH3)2)* + N(CH3)2*", "rev-vdW-DF2": [-0.65, 4.1, 5.8, 6.9], "r²SCAN+rVV10": [-0.68, 1.03, 2.2, 4.1, 5.5], "optB88-vdW": [-0.58, 0.79, 4.8, 6.3, 7.3], "RPBE": [-1.28, 0.41, 8.8, 9.6, 10.1], "log10_prefactor": 13.2}, {"step": "Mo((CH3)3CN)2(N(CH3)2)* → Mo((CH3)3CN)2* + N(CH3)2*", "rev-vdW-DF2": [-0.57, 0.49, 7.8, 8.6, 9.2], "r²SCAN+rVV10": [-0.5, 0.5, 7.6, 8.5, 9.1], "optB88-vdW": [-0.53, 0.55, 7.1, 8.1, 8.8], "RPBE": [-0.55, 0.84, 4.0, 5.5, 6.6], "log10_prefactor": 12.9}, {"step": "Mo((CH3)3CN)2* → Mo(CH3C(CH2)(CH3)N)((CH3)3CN)* + H*", "rev-vdW-DF2": [0.49, 0.99, 3.2, 4.8, 6.0], "r²SCAN+rVV10": [0.48, 1.06, 2.5, 4.2, 5.5], "optB88-vdW": [0.67, 1.11, 2.0, 3.8, 5.1], "RPBE": [0.77, 1.13, 1.8, 3.6, 4.9], "log10_prefactor": 13.6}, {"step": "Mo(CH3C(CH2)(CH3)N)((CH3)3CN)* → Mo((CH3)3CN)* + CH3C(CH2)(CH3)N*", "rev-vdW-DF2": [0.03, 0.96, 3.1, 4.9, 6.2], "r²SCAN+rVV10": [0.0, 1.02, 2.4, 4.3, 5.7], "optB88-vdW": [0.05, 0.92, 3.5, 5.3, 6.5], "RPBE": [0.24, 0.92, 3.5, 5.3, 6.5], "log10_prefactor": 13.3}, {"step": "Mo((CH3)3CN)* → Mo(CH3C(CH2)(CH3)N)* + H*", "rev-vdW-DF2": [0.54, 0.83, 5.3, 6.7, 7.6], "r²SCAN+rVV10": [0.55, 0.92, 4.4, 5.9, 6.9], "optB88-vdW": [0.66, 0.88, 4.8, 6.2, 7.2], "RPBE": [0.84, 4.2, 5.6, 6.6], "log10_prefactor": 13.9}, {"step": "Mo(CH3C(CH2)(CH3)N)* → Mo* + CH3C(CH2)(CH3)N*", "rev-vdW-DF2": [0.16, 0.8, 4.2, 5.8, 6.9], "r²SCAN+rVV10": [0.3, 0.94, 2.7, 4.5, 5.8], "optB88-vdW": [0.12, 0.72, 5.0, 6.4, 7.4], "RPBE": [0.05, 0.74, 4.9, 6.3, 7.3], "log10_prefactor": 12.8}, {"step": "CH3C(CH2)(CH3)N* → CH3C(CH2)CH3* + N*", "times": "2", "rev-vdW-DF2": [1.01, 1.09, 2.9, 4.9, 6.3], "r²SCAN+rVV10": [1.1, 1.17, 2.0, 4.2, 5.7], "optB88-vdW": [0.9, 1.02, 3.6, 5.5, 6.8], "RPBE": [0.75, 0.87, 5.3, 6.9, 8.0], "log10_prefactor": 14.5}, {"step": "CH3C(CH2)CH3* → CH3C(CH2)CH3(g)", "times": "2", "rev-vdW-DF2": [0.59, 0.59, 10.5, 11.4, 12.1], "r²SCAN+rVV10": [0.65, 0.65, 9.9, 10.9, 11.6], "optB88-vdW": [0.66, 0.66, 9.9, 10.9, 11.6], "RPBE": [-0.22, 0.0, 13.0, 13.1, 13.1], "log10_prefactor": 16.7}, {"step": "N(CH3)2* → CH3NCH2* + H*", "times": "2", "rev-vdW-DF2": [0.37, 0.94, 4.1, 5.6, 6.6], "r²SCAN+rVV10": [0.41, 1.01, 3.3, 5.0, 6.1], "optB88-vdW": [0.44, 1.02, 3.2, 4.9, 6.1], "RPBE": [0.55, 1.06, 2.8, 4.6, 5.8], "log10_prefactor": 13.9}, {"step": "CH3NCH2* → CH3NCH2(g)", "times": "2", "rev-vdW-DF2": [1.68, 1.68, 1.1, 4.0, 6.1], "r²SCAN+rVV10": [1.74, 1.74, 0.4, 3.5, 5.6], "optB88-vdW": [1.66, 1.66, 1.2, 4.1, 6.2], "RPBE": [0.68, 0.68, 11.7, 12.8, 13.1], "log10_prefactor": 18.8}, {"step": "2 H* → H2*", "times": "2", "rev-vdW-DF2": [-0.2, 0.04, 13.0, 13.1, 13.1], "r²SCAN+rVV10": [-0.16, 0.1, 13.0, 13.1, 13.1], "optB88-vdW": [-0.27, 0.0, 13.0, 13.1, 13.1], "RPBE": [-0.3, 0.0, 13.0, 13.1, 13.1], "log10_prefactor": 13.4}, {"step": "H2* → H2(g)", "times": "2", "rev-vdW-DF2": [0.38, 0.38, 11.6, 12.2, 12.5], "r²SCAN+rVV10": [0.45, 0.45, 10.9, 11.5, 12.0], "optB88-vdW": [0.32, 0.32, 12.2, 12.6, 12.9], "RPBE": [0.16, 0.16, 13.0, 13.1, 13.1], "log10_prefactor": 15.5}, {"step": "2 N* → N2*", "rev-vdW-DF2": [0.1, 1.23, -0.1, 2.2, 3.8], "r²SCAN+rVV10": [0.01, 1.28, -0.7, 1.7, 3.4], "optB88-vdW": [0.12, 1.29, -0.7, 1.7, 3.4], "RPBE": [-0.29, 1.35, -1.4, 1.1, 2.9], "log10_prefactor": 13.0}, {"step": "N2* → N2(g)", "rev-vdW-DF2": [0.64, 0.64, 9.3, 10.3, 11.0], "r²SCAN+rVV10": [0.63, 0.63, 9.4, 10.4, 11.1], "optB88-vdW": [0.64, 0.64, 9.3, 10.3, 11.0], "RPBE": [0.2, 0.2, 13.0, 13.1, 13.1], "log10_prefactor": 15.9}, {"step": "Mo* → Mo(s)", "reaction_energy_eV": {"rev-vdW-DF2": -1.19, "r²SCAN+rVV10": -1.27, "optB88-vdW": -1.19, "RPBE": -1.09}}, {"step": "5/7 MoSi2(s) → 1/7 Mo5Si3(s) + Si*", "times": "3/5", "reaction_energy_eV": {"rev-vdW-DF2": 0.2, "r²SCAN+rVV10": 0.25, "optB88-vdW": 0.17, "RPBE": 0.26}}, {"step": "5/3 Mo(s) + Si* → 1/3 Mo5Si3(s)", "times": "3/5", "reaction_energy_eV": {"rev-vdW-DF2": -0.64, "r²SCAN+rVV10": -0.76, "optB88-vdW": -0.61, "RPBE": -0.73}}]}, {"dose": "SiHCl3", "sum": "2/7 Mo5Si3(s) + 8 SiHCl3(g) → 10/7 MoSi2(s) + 6 SiCl4(g) + 4 H2(g)", "steps": [{"step": "SiHCl3(g) → SiHCl3*", "times": "8", "rev-vdW-DF2": [-0.49, 0.0, 4.8, 4.8, 4.8], "r²SCAN+rVV10": [-0.52, 0.0, 4.8, 4.8, 4.8], "optB88-vdW": [-0.56, 0.0, 4.8, 4.8, 4.8], "RPBE": [0.21, 0.21, -0.8, -0.2, 0.3]}, {"step": "SiHCl3* → SiCl3* + H*", "times": "8", "rev-vdW-DF2": [-0.91, 0.0, 12.1, 12.1, 12.1], "r²SCAN+rVV10": [-0.84, 0.0, 12.2, 12.2, 12.2], "optB88-vdW": [-0.79, 0.02, 11.9, 11.9, 11.9], "RPBE": [-0.56, 0.09, 11.1, 11.3, 11.4], "log10_prefactor": 12.1}, {"step": "SiCl3* → SiCl2* + Cl*", "times": "2", "rev-vdW-DF2": [0.09, 0.33, 9.5, 10.1, 10.6], "r²SCAN+rVV10": [0.09, 0.42, 8.7, 9.4, 10.0], "optB88-vdW": [0.14, 0.35, 9.3, 10.0, 10.4], "RPBE": [0.15, 0.45, 8.3, 9.2, 9.7], "log10_prefactor": 13.1}, {"step": "SiCl2* → SiCl* + Cl*", "times": "2", "rev-vdW-DF2": [0.01, 0.42, 8.3, 9.1, 9.6], "r²SCAN+rVV10": [-0.02, 0.46, 7.8, 8.7, 9.3], "optB88-vdW": [0.05, 0.44, 8.1, 8.9, 9.5], "RPBE": [-0.03, 0.31, 9.5, 10.0, 10.4], "log10_prefactor": 12.7}, {"step": "SiCl* → Cl* + Si*", "times": "2", "rev-vdW-DF2": [-0.14, 0.24, 10.0, 10.4, 10.7], "r²SCAN+rVV10": [-0.07, 0.36, 8.7, 9.3, 9.8], "optB88-vdW": [-0.07, 0.27, 9.6, 10.1, 10.5], "RPBE": [0.12, 0.39, 8.4, 9.1, 9.6], "log10_prefactor": 12.5}, {"step": "SiCl3* + Cl* → SiCl4*", "times": "6", "note": "Its top is the highest of several saddles.", "rev-vdW-DF2": [1.21, 1.47, -3.3, -0.5, 1.4], "r²SCAN+rVV10": [1.04, 1.39, -2.5, 0.1, 2.0], "optB88-vdW": [1.14, 1.47, -3.3, -0.5, 1.4], "RPBE": [0.78, 1.41, -2.6, 0.0, 1.9], "log10_prefactor": 12.4}, {"step": "SiCl4* → SiCl4(g)", "times": "6", "rev-vdW-DF2": [0.43, 0.43, 11.7, 12.3, 12.7], "r²SCAN+rVV10": [0.47, 0.47, 11.3, 11.9, 12.4], "optB88-vdW": [0.54, 0.54, 10.6, 11.3, 11.9], "RPBE": [-0.3, 0.0, 13.0, 13.1, 13.1], "log10_prefactor": 16.1}, {"step": "1/7 Mo5Si3(s) + Si* → 5/7 MoSi2(s)", "times": "2", "reaction_energy_eV": {"rev-vdW-DF2": -0.2, "r²SCAN+rVV10": -0.25, "optB88-vdW": -0.17, "RPBE": -0.26}}, {"step": "2 H* → H2*", "times": "4", "values": "as above"}, {"step": "H2* → H2(g)", "times": "4", "values": "as above"}]}]}, "competing_reactions": {"fastest_steps_of_each_reactant_and_ligand": {"Mo((CH3)3CN)2(N(CH3)2)2*": [{"step": "Mo((CH3)3CN)2(N(CH3)2)2* → Mo((CH3)3CN)2(CH3NCH2)(N(CH3)2)* + H*", "rev-vdW-DF2": [0.41, 0.92, 4.3, 5.9, 6.9], "r²SCAN+rVV10": [0.53, 1.04, 3.0, 4.7, 6.0], "optB88-vdW": [0.48, 0.99, 3.5, 5.2, 6.4], "RPBE": [0.16, 0.63, 7.3, 8.3, 9.1], "log10_prefactor": 13.9}, {"step": "Mo((CH3)3CN)2(N(CH3)2)2* → Mo((CH3)3CN)2(N(CH3)2)* + N(CH3)2*", "values": "as above"}, {"step": "Mo((CH3)3CN)2(N(CH3)2)2* + H* → Mo((CH3)3CN)2(N(CH3)2)* + HN(CH3)2*", "rev-vdW-DF2": [-0.86, 1.26, 1.4, 3.7, 5.3], "r²SCAN+rVV10": [-0.92, 1.41, -0.2, 2.4, 4.2], "optB88-vdW": [-0.86, 1.3, 1.0, 3.3, 5.0], "RPBE": [-1.69, 0.8, 6.3, 7.7, 8.8], "log10_prefactor": 14.8}, {"step": "Mo((CH3)3CN)2(N(CH3)2)2* → Mo((CH3)3CN)2(N(CH3)2)2(g)", "rev-vdW-DF2": [3.22, 3.22, -9.7, -3.8, 0.3], "r²SCAN+rVV10": [3.54, 3.54, -13.0, -6.6, -2.1], "optB88-vdW": [3.31, 3.31, -10.6, -4.6, -0.4], "RPBE": [-0.46, 0.0, 13.0, 13.1, 13.1], "log10_prefactor": 24.5}], "SiHCl3*": [{"step": "SiHCl3* → SiCl3* + H*", "values": "as above"}, {"step": "SiHCl3* → SiHCl2* + Cl*", "note": "Its top is the highest of several saddles.", "rev-vdW-DF2": [-1.01, 0.01, 12.0, 12.0, 12.0], "r²SCAN+rVV10": [-0.93, 0.0, 12.0, 12.0, 12.0], "optB88-vdW": [-0.89, 0.02, 11.8, 11.8, 11.9], "RPBE": [-0.76, 0.08, 11.1, 11.3, 11.4], "log10_prefactor": 12.0}, {"step": "SiHCl3* → SiHCl3(g)", "rev-vdW-DF2": [0.49, 0.49, 11.2, 12.0, 12.5], "r²SCAN+rVV10": [0.52, 0.52, 10.9, 11.7, 12.2], "optB88-vdW": [0.56, 0.56, 10.5, 11.3, 11.9], "RPBE": [-0.21, 0.0, 13.0, 13.1, 13.1], "log10_prefactor": 16.2}], "H2*": [{"step": "H2* → H2(g)", "values": "as above"}, {"step": "H2* → 2 H*", "rev-vdW-DF2": [0.2, 0.24, 10.7, 11.1, 11.3], "r²SCAN+rVV10": [0.16, 0.26, 11.1, 11.4, 11.6], "optB88-vdW": [0.27, 0.27, 9.9, 10.4, 10.7], "RPBE": [0.3, 0.3, 9.7, 10.2, 10.6], "log10_prefactor": 13.2}], "(CH3)3CN*": [{"step": "(CH3)3CN* → CH3C(CH2)(CH3)N* + H*", "rev-vdW-DF2": [0.27, 1.34, -0.4, 1.8, 3.4], "r²SCAN+rVV10": [0.25, 1.39, -1.0, 1.4, 3.0], "optB88-vdW": [0.37, 1.42, -1.3, 1.1, 2.8], "RPBE": [0.46, 1.47, -1.8, 0.7, 2.4], "log10_prefactor": 13.6}], "N(CH3)2*": [{"step": "N(CH3)2* → CH3NCH2* + H*", "values": "as above"}]}, "the_precursor_alone": {"about": "One dose and purge of the precursor on the clean face at 400 °C, in rev-vdW-DF2's simulation.", "gases_given_off_less_taken_up_per_nm2": {"H2(g)": 290, "CH3C(CH2)CH3(g)": 190, "HCN(g)": 140, "CH3NCH2(g)": 120, "Mo((CH3)3CN)2(N(CH3)2)2(g)": -94, "N2(g)": 59, "CH3CCH(g)": 0.0078}, "left_on_each_nm2": {"C2*": 1.5, "N*": 0.71, "C*": 0.075}, "one_of_its_routes": "Mo((CH3)3CN)2(N(CH3)2)2(g) → Mo(s) + 2 CH3C(CH2)CH3(g) + 2 CH3NCH2(g) + 2 H2(g) + N2(g)", "steps": [{"step": "Mo((CH3)3CN)2(N(CH3)2)2(g) → Mo((CH3)3CN)2(N(CH3)2)2*", "values": "as above"}, {"step": "Mo((CH3)3CN)2(N(CH3)2)2* → Mo((CH3)3CN)2(CH3NCH2)(N(CH3)2)* + H*", "values": "as above"}, {"step": "Mo((CH3)3CN)2(CH3NCH2)(N(CH3)2)* → Mo((CH3)3CN)2(N(CH3)2)* + CH3NCH2*", "rev-vdW-DF2": [-0.69, 0.36, 9.4, 10.1, 10.5], "r²SCAN+rVV10": [-0.8, 0.38, 9.2, 9.9, 10.4], "optB88-vdW": [-0.61, 0.37, 9.4, 10.0, 10.5], "RPBE": [-0.89, 0.3, 10.1, 10.7, 11.0], "log10_prefactor": 13.3}, {"step": "Mo((CH3)3CN)2(N(CH3)2)* → Mo((CH3)3CN)2* + N(CH3)2*", "values": "as above"}, {"step": "Mo((CH3)3CN)2* → Mo(CH3C(CH2)(CH3)N)((CH3)3CN)* + H*", "values": "as above"}, {"step": "Mo(CH3C(CH2)(CH3)N)((CH3)3CN)* → Mo((CH3)3CN)* + CH3C(CH2)(CH3)N*", "values": "as above"}, {"step": "Mo((CH3)3CN)* → Mo(CH3C(CH2)(CH3)N)* + H*", "values": "as above"}, {"step": "Mo(CH3C(CH2)(CH3)N)* → Mo* + CH3C(CH2)(CH3)N*", "values": "as above"}, {"step": "CH3C(CH2)(CH3)N* → CH3C(CH2)CH3* + N*", "times": "2", "values": "as above"}, {"step": "CH3C(CH2)CH3* → CH3C(CH2)CH3(g)", "times": "2", "values": "as above"}, {"step": "N(CH3)2* → CH3NCH2* + H*", "values": "as above"}, {"step": "CH3NCH2* → CH3NCH2(g)", "times": "2", "values": "as above"}, {"step": "2 H* → H2*", "times": "2", "values": "as above"}, {"step": "H2* → H2(g)", "times": "2", "values": "as above"}, {"step": "2 N* → N2*", "values": "as above"}, {"step": "N2* → N2(g)", "values": "as above"}, {"step": "Mo* → Mo(s)", "values": "as above"}]}, "by_thermodynamics": {"about": "Each reactant's most favourable overall reaction by itself or with the film, whatever its rate, among the calculated solids and this network's gases, by rev-vdW-DF2's free energy at 300 °C.", "Mo((CH3)3CN)2(N(CH3)2)2": {"reaction": "27/2 Mo3Si(s) + Mo((CH3)3CN)2(N(CH3)2)2(g) → 7/2 Mo5Si3(s) + Si3N4(s) + 12 Mo2C(s) + 15 H2(g)", "electronic energy, and free energy at 200, 300 and 400 °C with each gas at 1 bar, in eV": {"rev-vdW-DF2": [-3.85, -14.81, -16.38, -17.98], "r²SCAN+rVV10": [-1.85, -12.81, -14.37, -15.98], "optB88-vdW": [-4.35, -15.3, -16.87, -18.48], "RPBE": [0.75, -10.21, -11.78, -13.39]}, "agreement": "The functionals agree on the sign at 300 °C, where they differ by up to 5.09 eV, or 34% of its mean size."}, "SiHCl3": {"reaction": "5/16 Mo3Si(s) + SiHCl3(g) → 3/16 Mo5Si3(s) + 3/4 SiCl4(g) + 1/2 H2(g)", "electronic energy, and free energy at 200, 300 and 400 °C with each gas at 1 bar, in eV": {"rev-vdW-DF2": [-0.18, -0.26, -0.27, -0.28], "r²SCAN+rVV10": [-0.19, -0.27, -0.28, -0.29], "optB88-vdW": [-0.14, -0.21, -0.22, -0.23], "RPBE": [-0.11, -0.18, -0.2, -0.21]}, "agreement": "The functionals agree on the sign at 300 °C, where they differ by up to 0.08 eV, or 33% of its mean size."}, "H2": "none"}, "decomposition_in_the_gas": {"method": "Single points in Gaussian bases in our DFT code, on PBE0-D3(BJ) structures, for the single steps that a search with the learned potential OrbMol-v2 found likeliest. Saddles have transition-state theory's rates, and bonds that break without one a ceiling, from rejoining at every collision. The rates are for 10 Pa of the vapour in 100 Pa of N2, and are forward ones alone, so less is lost where the products rejoin. Surfaces, chains and routes of several steps aren't counted, and can be far faster. Against 5 measured rates of silanes' and aluminium alkyls' eliminations at high pressure, the rates were off by a mean factor of 18.1 in ωB97M-V, 19.8 in PBE0-D3(BJ) and 86.0 in r²SCAN-D4. As free-energy barriers, in ωB97M-V, 8 differences between them of over 0.2 eV (0.68 on average) were 29% off, and 100% had the right sign. So ωB97M-V missed our pass mark (tenfold, with differences under 50% off and 85% right in sign). No transition metal's rate was checked, nor the slowing at low pressure. These rates aren't in the simulation.", "Mo((CH3)3CN)2(N(CH3)2)2": {"fastest_at_400_°C": "Mo((CH3)3CN)2(N(CH3)2)2 → Mo(CH3C(CH3)N)((CH3)3CN)(N(CH3)2)2 + CH3", "log10 of a ceiling on the calculated channels' forward rate per second at 200, 300 and 400 °C": {"ωB97M-V": [-6.4, -2.9, 0.1], "PBE0-D3(BJ)": [-5.2, -2.0, 0.5], "r²SCAN-D4": [-5.2, -1.6, 1.5], "ωB97M(2)": [-6.3, -3.0, -0.6]}}, "SiHCl3": {"fastest_at_400_°C": "SiHCl3 → SiCl2 + HCl", "log10 of the calculated channels' forward rate per second at 200, 300 and 400 °C": {"ωB97M-V": [-18.0, -12.5, -8.6], "PBE0-D3(BJ)": [-16.2, -11.0, -7.4], "r²SCAN-D4": [-15.6, -10.5, -7.0], "ωB97M(2)": [-18.8, -13.1, -9.2], "CCSD(T)": [-18.4, -12.8, -8.9]}}, "H2": {"fastest_at_400_°C": "H2 → 2 H", "log10 of a ceiling on the calculated channels' forward rate per second at 200, 300 and 400 °C": {"ωB97M-V": [-39.8, -31.6, -25.8], "PBE0-D3(BJ)": [-38.0, -30.1, -24.5], "r²SCAN-D4": [-39.4, -31.3, -25.6], "ωB97M(2)": [-39.8, -31.6, -25.8], "CCSD(T)": [-40.2, -31.9, -26.1]}}}}, "simulated_growth": {"about": "Simulated every 25 °C. Growth is the metal's atoms a nm² in the last cycle, and counts from 0.15. It's unlimited, as in chemical vapour deposition, if it's over 30 or if a dose of the precursor by itself still deposits over a quarter as much after 200 to 1,900 s of it, on the shared steps, which lack any traps or routes that this cycle's add. That deposit may then still be changing, by tenfold or more. What one reactant deposits otherwise is named at about that share, and etching is a net loss of the metal. Such rates assume an endless supply of gas. Self-limited growth needn't be saturated, since the cycle may clear the residues that stop a reactant by itself. A window is where growth is self-limited, the metal's share of the deposit is within 9 at.% of the film's, the precursor doesn't go on depositing with its residues, and no foreign solid is named. One is named only if it's favoured at the end of every dose (in unlimited growth, of the precursor's), among the elements and the incomplete set of compounds, nearly all binary, that were calculated. The face also has to hold over one atom a nm² of each of its foreign elements, even if only in whole ligands, so a solid may be favoured within a window too. Of several, the one that gains most for each of its atoms is named, though another may be more stable. All four functionals put every checked deposition from a halide, a carbonyl or RuO4 too far uphill, by about half of its enthalpy's mean size, so a lack of growth, or etching, may be false even where they agree.", "doubt": "Any metal from the precursor by itself grows at this compound face's rates, though it would soon cover the face, so such growth may be false. The precursor's carbon has no sink in the model's main runs, so any that stays shuts the face, and limits the growth by assumption. A lack of deposition by the precursor alone, or a window's upper end, is therefore no sign that it's stable. In the other limit, if its carbon can also become graphite with no barrier, which may be too easy, the precursor alone first goes on depositing at 250 °C in rev-vdW-DF2. Only bare C atoms and chains become graphite, so any other fragments can jam the face, and delay that by over 100 K. In rev-vdW-DF2 at 375 °C a dose converts or removes nearly all of the main solid in the one layer within reach, so with a deeper reach it might go on. Near or below the simulated amounts of N*, DFT's layers rebuild the face or react, so their saturation is unsure, and a real face may go on reacting.", "rev-vdW-DF2": {"outcomes": {"50 to 225 °C": "no growth of Mo3Si, with solid Si3N4 favoured", "250 °C": "self-limited growth, off the film's composition, with solid Si3N4 favoured", "325 to 350 °C": "unlimited growth, off the film's composition, with solid C favoured; the precursor by itself deposits more if its residues can form MoN", "375 °C": "unlimited growth, off the film's composition, with solid C favoured; a dose converts or removes nearly all of the main solid within reach, so the amounts may depend on that assumed depth; the precursor by itself deposits more if its residues can form MoN", "400 °C": "unlimited growth, off the film's composition, with solid C favoured; the precursor by itself deposits more if its residues can form MoN", "425 °C": "unlimited growth, with solid C favoured; the precursor by itself deposits more if its residues can form MoN", "450 °C": "unlimited growth, with solid C favoured; the precursor by itself deposits more if its residues can form MoC", "475 to 650 °C": "unlimited growth, off the film's composition, with solid C favoured; the precursor by itself deposits more if its residues can form MoC"}, "°C": [100, 150, 200, 250, 300, 350, 400], "Mo in a cycle": [0, 0, 0.027, 0.53, 3.9, 10, 86], "Si in a cycle": [0, 0.0055, 0.053, 1.1, 7.7, 19, 170], "Mo from the precursor alone, with no sink for its carbon": [0.03, 0, 0, 0.087, 0.64, 5.3, 88], "the same if its residues can form solids": [0.019, 0, 0, 0.0056, 1.9, 18, 150], "Mo from the precursor alone, if its residues can form solids, and its carbon graphite, with no barrier": [0.024, 0, 0, 0.22, 4.8, 51, 450], "still_changing_in_the_last_cycle": "75 and 175 °C", "earlier_cycles_that_did_grow_where_the_last_doesn't,_if_ten_or_more": {"225 °C": 22}, "C left in broken ligands by its first dose": [3.0, 4.0, 3.4, 5.2, 6.1, 5.1, 3.0], "at_225_°C_where_the_cycles_give_no_growth": {"left_on_each_nm2": {"N*": 18, "Si*": 3.4}, "most_limiting_step": "2 N* → N2*, in the dose and purge of H2. Its barrier on the bare face is 1.23 eV. Made ten times faster both ways, it raises the growth a few cycles later from 0.11 to 0.66, the most of 32 tried that pile up no residue. Over the last 20 of 200 more cycles the mean growth is 0.67 with that haste, and 0.11 without."}}, "r²SCAN+rVV10": {"°C": [100, 150, 200, 250, 300, 350, 400], "Mo in a cycle": [0, 0, 0, 0, 0.057, 1.1, 4.1], "Si in a cycle": [0, 0, 0, 0.0059, 0.12, 2.2, 8.2], "Mo from the precursor alone, with no sink for its carbon": [0.026, 0, 0, 0, 0, 0.18, 1.1], "the same if its residues can form solids": [0.027, 0, 0, 0, 0, 0.33, 2.8], "Mo from the precursor alone, if its residues can form solids, and its carbon graphite, with no barrier": [0.027, 0, 0, 0, 0, 0.4, 5.1], "still_changing_in_the_last_cycle": "75 °C", "earlier_cycles_that_did_grow_where_the_last_doesn't,_if_ten_or_more": {"100 °C": 13}, "C left in broken ligands by its first dose": [6.0, 1.4, 1.2, 2.8, 4.7, 5.9, 6.3], "at_300_°C_where_the_cycles_give_no_growth": {"left_on_each_nm2": {"N*": 18, "Si*": 6.0}, "most_limiting_step": "2 N* → N2*, in the dose and purge of H2. Its barrier on the bare face is 1.28 eV. Made ten times faster both ways, it raises the growth a few cycles later from 0.057 to 0.38, the most of 34 tried that pile up no residue. Over the last 20 of 200 more cycles the mean growth is 0.38 with that haste, and 0.057 without."}}, "optB88-vdW": {"outcomes": {"50 °C": "no growth of Mo3Si, with solid C favoured", "75 to 250 °C": "no growth of Mo3Si, with solid Si3N4 favoured", "275 °C": "self-limited growth, off the film's composition, with solid Si3N4 favoured", "325 to 475 °C": "unlimited growth, off the film's composition, with solid Si3N4 favoured; the precursor by itself deposits more if its residues can form MoN", "500 °C": "unlimited growth, with solid Si3N4 favoured; the precursor by itself deposits more if its residues can form MoN", "525 to 575 °C": "unlimited growth, off the film's composition, with solid C favoured; the precursor by itself deposits more if its residues can form MoN", "600 to 650 °C": "unlimited growth, off the film's composition, with solid C favoured"}, "°C": [100, 150, 200, 250, 300, 350, 400], "Mo in a cycle": [0, 0, 0, 0.051, 1.1, 6.1, 23], "Si in a cycle": [0.038, 0, 0, 0.1, 2.1, 11, 44], "Mo from the precursor alone, with no sink for its carbon": [0.022, 0, 0, 0.0095, 0.26, 2.7, 22], "the same if its residues can form solids": [0.019, 0, 0, 0, 0.51, 5.6, 41], "Mo from the precursor alone, if its residues can form solids, and its carbon graphite, with no barrier": [0.026, 0, 0, 0.021, 0.53, 8.1, 57], "still_changing_in_the_last_cycle": "50 to 75 °C", "earlier_cycles_that_did_grow_where_the_last_doesn't,_if_ten_or_more": {"100 °C": 13}, "C left in broken ligands by its first dose": [0.86, 2.9, 0.43, 1.2, 2.9, 3.9, 1.0], "at_250_°C_where_the_cycles_give_no_growth": {"left_on_each_nm2": {"N*": 18, "Si*": 2.3}, "most_limiting_step": "2 N* → N2*, in the dose and purge of H2. Its barrier on the bare face is 1.29 eV. Made ten times faster both ways, it raises the growth a few cycles later from 0.051 to 0.38, the most of 25 tried that pile up no residue. Over the last 20 of 200 more cycles the mean growth is 0.38 with that haste, and 0.051 without."}}, "RPBE": {"outcomes": {"50 to 650 °C": "no growth of Mo3Si"}, "°C": [100, 150, 200, 250, 300, 350, 400], "Mo in a cycle": [0, 0, 0, 0, 0, 0, -0.0077], "Si in a cycle": [0, 0, 0, 0, 0, 0, 0], "Mo from the precursor alone, with no sink for its carbon": [0, 0, 0, 0, 0, 0, 0], "Mo from the precursor alone, if its residues can form solids, and its carbon graphite, with no barrier": [0, 0, 0, 0, 0, 0, 0], "still_changing_in_the_last_cycle": "100 °C", "C left in broken ligands by its first dose": [0, 0, 0, 0, 0, 0, 0], "at_400_°C_where_the_cycles_give_no_growth": {"left_on_each_nm2": {}}}, "rev-vdW-DF2, if every adsorbate crowds every other": {"50 to 75 °C": "no growth of Mo3Si, with solid C favoured", "100 to 225 °C": "no growth of Mo3Si, with solid Si3N4 favoured", "250 to 275 °C": "self-limited growth, with solid Si3N4 favoured; the precursor by itself deposits more if its residues can form MoN", "300 to 325 °C": "unlimited growth, with solid C favoured; the precursor by itself deposits more if its residues can form MoN", "350 to 375 °C": "unlimited growth, with solid Si3N4 favoured; the precursor by itself deposits more if its residues can form MoN", "400 to 425 °C": "unlimited growth, off the film's composition, with solid Si3N4 favoured; the precursor by itself deposits more if its residues can form MoN", "450 to 500 °C": "unlimited growth, off the film's composition, with solid C favoured; the precursor by itself deposits more if its residues can form MoN", "525 to 600 °C": "unlimited growth, off the film's composition, with solid C favoured; the precursor by itself deposits more if its residues can form MoC", "625 to 650 °C": "unlimited growth, off the film's composition, with solid C favoured"}, "rev-vdW-DF2, if a metal atom can join or leave the film with one halogen, as at a kink": {"50 to 225 °C": "no growth of Mo3Si, with solid Si3N4 favoured", "250 °C": "self-limited growth, off the film's composition, with solid Si3N4 favoured", "275 to 300 °C": "self-limited growth, off the film's composition, with solid Si3N4 favoured; the precursor by itself deposits more if its residues can form MoN", "325 to 350 °C": "unlimited growth, off the film's composition, with solid C favoured; the precursor by itself deposits more if its residues can form MoN", "375 °C": "unlimited growth, off the film's composition, with solid C favoured; a dose converts or removes nearly all of the main solid within reach, so the amounts may depend on that assumed depth; the precursor by itself deposits more if its residues can form MoN", "400 °C": "unlimited growth, off the film's composition, with solid C favoured; the precursor by itself deposits more if its residues can form MoN", "425 °C": "unlimited growth, with solid C favoured; the precursor by itself deposits more if its residues can form MoN", "450 °C": "unlimited growth, with solid C favoured; the precursor by itself deposits more if its residues can form MoC", "475 to 650 °C": "unlimited growth, off the film's composition, with solid C favoured; the precursor by itself deposits more if its residues can form MoC"}}, "one_simulated_cycle": {"about": "Cycle 27 of rev-vdW-DF2's simulation at 275 °C, on each nm². Only the largest amounts are given.", "doses": [{"dose": "Mo((CH3)3CN)2(N(CH3)2)2", "gases_given_off_less_taken_up": {"H2(g)": 8.5, "CH3C(CH2)CH3(g)": 4.5, "CH3NCH2(g)": 2.5, "Mo((CH3)3CN)2(N(CH3)2)2(g)": -2.2, "HCN(g)": 1.9, "N2(g)": 0.42}, "left_after_its_purge": {"N*": 14, "Si*": 1.4, "C2*": 1.0}, "change_in_solids": {"Mo5Si3(s)": 0.45}}, {"dose": "SiHCl3", "gases_given_off_less_taken_up": {"SiHCl3(g)": -96, "SiCl4(g)": 48, "H2(g)": 46, "SiCl2(g)": 43, "HCl(g)": 3.5, "N2(g)": 0.6, "HCN(g)": 0.46}, "left_after_its_purge": {"N*": 13, "Cl*": 3.2, "Si*": 1.9, "C2*": 0.8, "SiCl3*": 0.38, "SiCl*": 0.19}, "change_in_solids": {"MoSi2(s)": 2.3, "Mo5Si3(s)": -0.46}}, {"dose": "H2", "gases_given_off_less_taken_up": {"HCl(g)": 4.8, "H2(g)": -3.3, "HCN(g)": 1.5, "N2(g)": 0.29, "C2H4(g)": 0.055, "CH4(g)": 0.018}, "left_after_its_purge": {"N*": 11, "Si*": 2.7}, "change_in_solids": {"MoSi2(s)": -0.12, "Mo5Si3(s)": 0.023}}]}, "simulated_window_up_to_400_°C": {"rev-vdW-DF2": "none", "r²SCAN+rVV10": "none", "optB88-vdW": "none", "RPBE": "none", "agreement": "No functional has one.", "rev-vdW-DF2, if every adsorbate crowds every other": "none", "rev-vdW-DF2, if a metal atom can join or leave the film with one halogen, as at a kink": "none", "self-limited growth, without the window's other conditions": {"rev-vdW-DF2": "250 to 300 °C", "r²SCAN+rVV10": "325 to 375 °C", "optB88-vdW": "275 to 300 °C", "RPBE": "none"}}}